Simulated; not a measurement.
{"step": "CHCHCH* → C2H2* + CH*", "face": "NiAl(100)", "about": "Part of a network of reactions for the thermal atomic layer deposition of NiAl on itself. The slab was cut from the crystal at rev-vdW-DF2's lattice (a = 2.881 Å), and is 8.6 Å thick, with its lowest 57% of atoms held and Al outermost. In rev-vdW-DF2 its surface energy is 26% above that of the lowest face that was tried, (110), at chemical potentials midway between those of the film's equilibria with its two neighbouring solids. In rev-vdW-DF2's tests of this slab with Cl, CO and an adatom, a finer k-mesh than the energies' moved an energy of adsorption by up to 0.02 eV (1.4%), a wider cell (where the site was the same) by 0.007 eV (0.4%), and more held layers by 0.03 eV (1.9%), where the percentages are of those energies' mean size.", "method": "Plane-wave PAW DFT in our DFT code. rev-vdW-DF2 made the structures and vibrations, from starts that learned potentials proposed, and r²SCAN+rVV10, optB88-vdW and RPBE are single points on those structures. optB88-vdW is close kin to rev-vdW-DF2, so their agreement shows little, and RPBE has no dispersion, so it binds large fragments too weakly. A star marks what is adsorbed. Each fragment is alone in its cell on a clean face, where a film that grows is crowded and rough. Energies are electronic, with no zero-point energy unless they say so. The slab is Al48Ni36, with its lowest 48 atoms held, in a cell of 1.00 nm² by 25 Å, with a dipole correction. Its k-mesh is 2×2 shifted for structures and 3×3 shifted for energies, which are extrapolated from a Gaussian smearing of 0.2 eV. Each energy had a search for lower electronic states. rev-vdW-DF2's also tested for a magnet, and the other methods have spin only where it found one. Wavenumbers are with the slab held still, so by the reduced mass the stretch of a bond to one of its atoms is too low, by up to about half where that atom is much the lighter. Reactants and products are each at their lowest found, and apart, from runs that aren't among those timed here. Atoms count as bonded within 1.22 times the sum of their covalent radii plus 0.1 Å, and hollows of different stacking aren't told apart.", "search": "The learned potential PET-MAD began 18 scans and 40 guesses with the bonds half made, and refined the lowest, which it also tried at 24 other places. Another learned potential climbed from 32 copies of the lowest tops. DFT tried 2 of the lowest paths, and a lower one may exist. Moves between sites and conformers are taken to be faster than the step. One calculator jumped between all these structures, which is the likely cause of any warning on its trajectory's energy.", "known_errors": ["Against 15 barriers of small molecules on Ru, Rh, Ir and NiAl, derived from measurements (three are those of functionals that match molecular beams, one of them RPBE), the mean absolute error was 0.41 eV (46% of the mean size) in rev-vdW-DF2, 0.50 (55%) in r²SCAN+rVV10, 0.35 (39%) in optB88-vdW and 0.16 (18%) in RPBE. On average rev-vdW-DF2 put the 7 from the gas 0.56 eV (77%) too low, the 5 splittings on the surface 0.29 eV (31%) too low and the 3 recombinations 0.28 eV (22%) too high. In rev-vdW-DF2, 29 differences between them of over 0.2 eV (0.87 on average) were 58% off, and 86% had the right sign. So rev-vdW-DF2 missed our pass mark (0.2 eV and 25%, with differences under 50% off and 85% right in sign). RPBE met it. Trends between faces are barely tested. No measured case had a halogen, a precursor or a large ligand, or was on Mo or a silicide.", "A random 162 steps were searched again on PET-MAD alone, about three times as hard and from another seed. In rev-vdW-DF2 its top was over 0.1 eV lower (about 14% of a typical barrier) in 24, and that much higher in 11. Only 10 of the lower ones were converged saddles that lead to the products, and those were at most 0.5 eV lower.", "As a test of the program alone, VASP made r²SCAN+rVV10 single points on the same structures for 1099 steps of smaller fragments without spin. Its barriers differed from our DFT code's by a mean 0.004 eV (0.6% of their mean size), and by at most 0.03."], "outcome": "The top is a saddle that was converged on DFT's forces, with a negative curvature along its mode. DFT relaxations from its two sides gave the structures before and after it. Those could stop at 0.05 eV/Å, so either may be a shelf and no true minimum.", "top_above_the_reactants_eV": {"rev-vdW-DF2": 2.06, "r²SCAN+rVV10": 2.23, "optB88-vdW": 2.02, "RPBE": 2.1, "range": "0.21 eV, 10% of their mean size (0.21 eV without RPBE)"}, "reaction_energy_eV": {"rev-vdW-DF2": 0.31, "r²SCAN+rVV10": 0.42, "optB88-vdW": 0.25, "RPBE": 0.27, "range": "0.17 eV, 54% of their mean size (0.17 eV without RPBE)", "signs": "agree"}, "rates": {"about": "By transition-state theory, at kT/h over the highest in free energy of the top and the two sides, with no tunnelling, diffusion or count of equivalent paths. Where two fragments meet, a constant is per site, and is to be multiplied by both coverages. The adsorbate's atoms vibrate harmonically on a rigid slab, with imaginary modes and those under 50 cm⁻¹ raised to that, which understates the entropy of what is loosely bound.", "°C": [200, 300, 400], "forward": {"rev-vdW-DF2_zero_point_change_to_the_top_eV": -0.11, "rev-vdW-DF2_prefactor_over_the_top_at_300_°C_per_s": "3.8e+12", "log10_rate_constant_per_s": {"rev-vdW-DF2": [-8.2, -4.5, -1.9], "r²SCAN+rVV10": [-10.1, -6.1, -3.2], "optB88-vdW": [-7.8, -4.2, -1.6], "RPBE": [-8.6, -4.9, -2.2], "range": [2.3, 1.9, 1.6], "range_without_RPBE": [2.3, 1.9, 1.6]}}, "backward": {"rev-vdW-DF2_zero_point_change_to_the_top_eV": 0.01, "rev-vdW-DF2_prefactor_over_the_top_at_300_°C_per_s": "6.3e+12", "log10_rate_constant_per_s": {"rev-vdW-DF2": [-6.0, -2.7, -0.4], "r²SCAN+rVV10": [-6.6, -3.2, -0.8], "optB88-vdW": [-6.2, -2.9, -0.5], "RPBE": [-6.8, -3.4, -1.0], "range": [0.8, 0.7, 0.6], "range_without_RPBE": [0.6, 0.5, 0.4]}}}, "in_rev-vdW-DF2": {"apart": {"CHCHCH*": "C to 2 Al (×2)", "CH*": "C to 4 Al", "C2H2*": "C to 2 Al (×2)"}, "along_the_path": {"before": {"eV_against_the_top_on_the_structures_mesh": -0.38, "parting_C1–C3_Å": 1.59, "bonded": "C to 2 Al (×2); C to 1 Al"}, "top": {"eV_against_the_top_on_the_structures_mesh": 0.0, "parting_C1–C3_Å": 2.08, "bonded": "C to 3 Al; C to 2 Al (×2)"}, "after": {"eV_against_the_top_on_the_structures_mesh": -1.22, "parting_C1–C3_Å": 3.33, "bonded": "C to 4 Al and 1 Ni; C to 2 Al (×2)"}}, "at_the_top": {"bonds_to_the_slab_Å": {"C1–Al(s)": [2.03, 2.06, 2.36], "C3–Al(s)": [2.0, 2.29], "C5–Al(s)": [2.03, 2.03]}, "own_bonds_Å": {"C1–H2": 1.1, "C3–H4": 1.1, "C3–C5": 1.48, "C5–H6": 1.1}, "bader_charge_e": -3.49, "bader_charges_e": {"C1": -1.63, "H2": 0.02, "C3": -0.72, "H4": 0.04, "C5": -1.2, "H6": 0.0}, "work_function_eV": {"clean": 4.22, "with_it": 4.07}, "largest_move_of_a_slab_atom_Å": 0.52, "wavenumbers_cm-1": "287i 240 275 352 424 452 494 539 726 735 837 906 999 1029 1176 2940 2944 2995", "structure_Å": "C1 0.00 0.00 1.30; H2 0.25 0.08 2.37; C3 -1.50 -1.40 1.64; H4 -1.69 -0.96 2.63; C5 -1.02 -2.80 1.62; H6 -0.49 -3.13 2.53; Al(s) -0.69 1.54 0.12; Al(s) 1.59 0.11 0.05; Al(s) 0.06 -2.03 0.09; Al(s) -2.42 -0.68 0.02; Al(s) -1.56 -4.18 0.24"}}, "run_times": ["a search for a fragment's poses with the learned potential PET-MAD (90 atoms): 437 s on 16 vCPUs (AMD EPYC).", "a search for a step's saddles with the learned potential PET-MAD (90 atoms): 446 s on 16 vCPUs (AMD EPYC).", "rev-vdW-DF2 search for a saddle and its ends in our DFT code, with the learned potential PET-MAD choosing the steps (90 atoms): 663 s on 16 vCPUs (Intel Xeon).", "rev-vdW-DF2 relaxation of a slab in our DFT code (84 atoms): 53 s on 16 vCPUs (Intel Xeon).", "rev-vdW-DF2 single point on a slab in our DFT code, with a search for lower electronic states, 3 runs (84 to 90 atoms): 25 to 516 s each on 16 vCPUs (AMD EPYC, Intel Xeon).", "r²SCAN+rVV10 single point on a slab in our DFT code, with a search for lower electronic states, 2 runs (84 to 90 atoms): 214 to 287 s each on 16 vCPUs (Intel Xeon).", "optB88-vdW single point on a slab in our DFT code, with a search for lower electronic states, 2 runs (84 to 90 atoms): 37 to 39 s each on 16 vCPUs (AMD EPYC).", "RPBE single point on a slab in our DFT code, with a search for lower electronic states, 2 runs (84 to 90 atoms): 58 to 91 s each on 16 vCPUs (Intel Xeon).", "searches for saddles and their ends with a learned potential, and not DFT (90 atoms): 21 s on one shared H100.", "rev-vdW-DF2 force constants of an adsorbate by finite differences in our DFT code (90 atoms): 583 s on 16 vCPUs (AMD EPYC)."]}